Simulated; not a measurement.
{"formula": "C14H19BO4", "space_group": "P2_1", "property": "orbital make-up of the electronic states", "method": {"name": "r²SCAN+rVV10, with Löwdin's projections of the states", "program": "our DFT code", "known_error": "In our tests on 61 crystals, our DFT code and VASP agreed within 0.05 eV on a centre and 1 point on a share nine times in ten, but another choice of orbitals often changes a share by 10 to 60% of itself, and typically moves a centre by 0.1 eV, or by 0.3 for an early metal's d and 0.7 for a metal's p."}, "notes": ["Our DFT code projects the states on free atoms' orbitals, made orthogonal by Löwdin's method, and our own script averages over energy, so counts and shares are approximate.", "A shell's centre is the mean energy of the middle 80% of its filled states, over all its element's atoms, and its marks are the means around their 10% and 90% points. Its count includes its share of the bonds, so a formally empty shell has one too.", "Energies are from the valence-band top, and states are counted down to −12 eV. A shell may have gaps between its marks, so its centre is a mean and needn't be a level. Weight in a distant band can pull a mark far out, and the centre too.", "The shares of the highest filled and the lowest empty state are means over any states that are degenerate with them. Those within 0.3 eV can differ, since a flatter band nearby can outweigh that state.", "The rest of the states lies in shells that aren't named, such as most elements' outer s, or in no orbital, as between the atoms.", "The remaining notes are on the crystal's structure and ground state.", "In a crystal of molecules, the gap in r²SCAN+rVV10 was typically 35 to 45% narrower than by G₀W₀ in our tests."], "caution": "Some of these results are doubtful; see the notes after them.", "structure": {"cell": {"a": 10.224, "b": 6.11, "c": 11.585, "beta": 113}, "sites": [["C", "2a", 0.0164, 0, 0.1835], ["C", "2a", 0.0173, 0.7111, 0.6346], ["C", "2a", 0.0234, 0.2604, 0.823], ["C", "2a", 0.0841, 0.0974, 0.3187], ["C", "2a", 0.108, 0.6349, 0.9033], ["C", "2a", 0.1749, 0.9312, 0.4141], ["C", "2a", 0.3434, 0.2874, 0.1843], ["C", "2a", 0.3964, 0.546, 0.5661], ["C", "2a", 0.3948, 0.2565, 0.6984], ["C", "2a", 0.4035, 0.176, 0.1115], ["C", "2a", 0.4078, 0.4804, 0.244], ["C", "2a", 0.4079, 0.9405, 0.8356], ["C", "2a", 0.4686, 0.0577, 0.7656], ["C", "2a", 0.4729, 0.7515, 0.8983], ["H", "2a", 0.0424, 0.2718, 0.4603], ["H", "2a", 0.0685, 0.6574, 0.227], ["H", "2a", 0.0694, 0.2081, 0.9208], ["H", "2a", 0.0696, 0.8498, 0.6938], ["H", "2a", 0.0815, 0.8085, 0.8997], ["H", "2a", 0.1023, 0.2374, 0.7821], ["H", "2a", 0.0986, 0.5971, 0.6322], ["H", "2a", 0.1098, 0.8021, 0.4294], ["H", "2a", 0.1377, 0.579, 0.9997], ["H", "2a", 0.199, 0.6136, 0.8774], ["H", "2a", 0.2317, 0.0137, 0.5033], ["H", "2a", 0.2524, 0.8567, 0.3826], ["H", "2a", 0.3017, 0.4941, 0.4867], ["H", "2a", 0.3103, 1.0007, 0.8402], ["H", "2a", 0.3543, 0.0255, 0.0647], ["H", "2a", 0.3624, 0.5696, 0.3002], ["H", "2a", 0.3679, 0.6595, 0.6249], ["H", "2a", 0.427, 0.6613, 0.9537], ["H", "2a", 0.4734, 0.6196, 0.5343], ["B", "2a", 0.2161, 0.1907, 0.2082], ["O", "2a", 0.132, 0.0251, 0.1394], ["O", "2a", 0.1827, 0.2601, 0.3058], ["O", "2a", 0.2814, 0.3209, 0.6961], ["O", "2a", 0.466, 0.3567, 0.6378]], "relaxed_in": "r²SCAN+rVV10", "starting_structure": "a measured one from the Crystallography Open Database"}, "values": {"filled_shells": {"C 2p": {"electrons_per_atom": 2.9, "centre_eV": -3.79, "lower_mark_eV": -8.1, "upper_mark_eV": -0.7}, "H 1s": {"electrons_per_atom": 0.7, "centre_eV": -4.39, "lower_mark_eV": -10.0, "upper_mark_eV": -1.9}, "B 2p": {"electrons_per_atom": 1.3, "centre_eV": -3.78, "lower_mark_eV": -7.9, "upper_mark_eV": -1.6}, "O 2p": {"electrons_per_atom": 4.5, "centre_eV": -3.05, "lower_mark_eV": -7.1, "upper_mark_eV": -0.2}}, "shares_within_0.3_eV_of_the_valence_band_top_percent": {"C 2p": 58, "O 2p": 38, "H 1s": 2, "the rest": 2}, "shares_within_0.3_eV_of_the_conduction_band_bottom_percent": {"C 2p": 77, "O 2p": 16, "B 2p": 2, "H 1s": 1, "the rest": 4}, "shares_of_the_highest_filled_state_percent": {"O 2p": 54, "C 2p": 38, "H 1s": 5, "the rest": 3}, "shares_of_the_lowest_empty_state_percent": {"C 2p": 76, "O 2p": 16, "B 2p": 2, "H 1s": 1, "the rest": 4}}, "ground_state": {"method": "r²SCAN+rVV10", "program": "our DFT code", "energy_above_hull_meV_per_atom": 155, "magnetic_order": "none"}, "notes_on_the_results": {"notes": ["What a shell has below the lowest energy that is counted, as in the 2s bands of N, O and F, is left out, so its count can be short. That limit may run through a band here, so the marks and centres of H 1s may depend on it."]}, "run_times": {"this_property": ["Our DFT code, r²SCAN+rVV10 single point with density of states (76 atoms, 36 k-points, 324-point k-mesh for the density of states): 5.8 min on 16 vCPUs (Intel Xeon)."]}}